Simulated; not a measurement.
{"material": "amorphous SiO₂/largely crystalline HfO₂ with an oxide layer of 75% Zr and 25% Sn", "family": "dipole layers between amorphous silica and largely crystalline hafnia", "design": {"dopant": "Zr", "codopant": "Sn", "share": 25}, "added_cations_1e14_per_cm2": {"Sn": 1.81, "Zr": 5.44}, "method": "Learned potentials made this structure. NEP89 quenched the two films, and PET-MAD relaxed them, and then, with every mass set to 25 u, melted the middle of the stack at 5000 K, held it at 3200 K for 4.5 ps, cooled it to 1400 K in 9 ps and then to 100 K, and relaxed it. r²SCAN at 500 eV (PAW, Γ point, dipole correction) then relaxed it for up to 12 steps, towards 0.12 eV/Å. Atoms tagged 0 stayed where the potentials put them, and those tagged 2 moved as one body. The undoped stacks' and crystalline oxides' values were calculated beforehand in the DFT code, with the same PAW files. A threshold shift is the vacuum step of a blank, which is the same stack with a layer of HfO₂, less this stack's.", "check_against_measurements": "This method missed its check: for six elements, differences between mean shifts were 0.32 V off, where 0.25 was allowed and predicting no change gives 0.44. That supports a large change's direction, and not its size. The other quantities are unchecked. No measured shift was compared for Sn. No measured shift was compared for Zr.", "limits": "There is no silicon channel, gate metal or fixed charge, and the layer was put at the interface by hand. The potentials have no explicit long-range electrostatics. PET-MAD's energies favour large dipoles more than r²SCAN's do, so it probably exaggerates differences between layers. The slab's free faces can set its gap. The melt's height is fixed by an assumed volume for each oxide, which the added thickness mostly repeats.", "note": "This is one small glass. Its step scatters from glass to glass by 0.6 to 1.2 V, depending on the layer, so only the mean of many is a prediction. A state's shares are as the DFT code divides it among the atoms, and another division would give other shares.", "zero_of_the_shifts": "The blank only adds HfO₂ to HfO₂, which should shift nothing, yet its vacuum step lies 0.26 ± 0.05 V from that of the stack with no layer, for an unknown cause. So the zero of these shifts is unsure by about that much, and those from the blank were mostly more negative than the measured ones. This layer's mean shift is negative from the blank and positive from the stack with no layer, so the calculation doesn't show which way it moves a threshold.", "threshold_shift_of_all_cells_V": {"mean": -0.15, "standard_error": 0.069, "cells": 124, "mean_from_the_stack_with_no_layer": 0.107}, "r2SCAN": {"vacuum_step_hafnia_less_silica_eV": -1.357, "slab_gap_eV": 3.579, "highest_filled_state_shares": {"O": 0.95, "Si": 0.01, "Hf": 0.02, "Sn": 0.01, "Zr": 0.02}, "lowest_empty_state_shares": {"O": 0.56, "Si": 0.05, "Hf": 0.05, "Sn": 0.32, "Zr": 0.02}, "threshold_shift_V": -0.504, "largest_force_left_eV_per_angstrom": 0.267, "dopants": {"Sn": {"effective_coordination_number": 4.75, "oxygen_bond_angstrom": 2.034, "share_of_its_oxygens_on_Si": 0.5, "share_of_its_oxygens_on_Hf": 0.5}, "Zr": {"effective_coordination_number": 5.33, "oxygen_bond_angstrom": 2.075, "share_of_its_oxygens_on_Si": 0.19, "share_of_its_oxygens_on_Hf": 0.73}}, "Si_O_Si_bridges": 42, "oxygens_on_one_Si": 12, "O_O_bonds": 0}, "structure_from_the_learned_potentials": {"cell_angstrom": [10.5, 10.5, 29.0], "elements": "O O O O Si O Si O O O O O Si O O Si Si Si O Si Si O O O Si O Si O O Si O O O Si O O O O O Si Si O O Si O O O O O Si Si O O O O O O Si Si O Si O O O Si Si O O Si O O Si O Hf Hf O O O O O O O O O O O O Hf O O Hf Hf O O O Hf Hf O O Hf O Hf Hf O Hf Hf Hf Hf O O Hf O Hf O O O O O O O O O O Hf O O O O Hf Hf Hf Hf O O O O Hf O Hf O O Hf O O O O O O O Sn O Zr O O Sn Zr Zr O Zr Zr O O O O Zr O O O", "tags": "010011110010000101000110111100010010000011101100100010111111000110101101212112222211122112221222111211121121112222121111211121222112122222212111111111111111111111111111", "positions_angstrom": [[7.958, 3.794, 7.513], [6.106, 8.541, 9.917], [5.118, 6.359, 5.213], [9.864, 5.05, 5.962], [2.938, 9.66, 9.492], [0.824, 2.788, 9.604], [3.358, 4.382, 10.865], [5.788, 10.364, 11.686], [9.252, 0.925, 7.664], [0.346, 1.408, 5.531], [3.244, 1.827, 15.926], [6.62, 9.999, 7.527], [1.799, 3.466, 8.475], [5.679, 4.941, 7.302], [5.818, 0.955, 5.354], [10.234, 8.077, 12.23], [1.825, 1.175, 6.209], [5.17, 8.942, 11.204], [1.164, 7.209, 6.42], [4.845, 2.131, 5.905], [5.746, 4.946, 5.669], [6.399, 3.694, 9.558], [6.836, 2.286, 11.694], [1.703, 10.051, 6.214], [0.806, 1.312, 10.274], [3.571, 8.893, 10.846], [1.983, 3.855, 13.333], [6.547, 4.891, 11.876], [5.318, 7.782, 7.543], [0.31, 5.913, 6.994], [3.46, 8.271, 5.868], [0.206, 1.601, 11.742], [8.858, 8.914, 8.693], [5.643, 9.071, 8.476], [0.825, 7.436, 13.264], [2.117, 8.838, 8.293], [7.311, 4.863, 5.204], [4.976, 3.59, 5.153], [1.847, 2.175, 7.497], [2.095, 8.552, 6.695], [9.304, 7.456, 9.325], [10.471, 9.655, 12.478], [7.697, 0.52, 9.888], [9.296, 1.217, 6.035], [0.684, 4.596, 13.928], [3.087, 4.047, 9.291], [4.357, 10.012, 8.794], [9.771, 6.56, 8.019], [3.914, 5.817, 11.363], [6.4, 3.652, 7.986], [5.002, 7.804, 5.943], [8.697, 2.614, 5.459], [10.35, 7.695, 10.616], [8.28, 0.032, 5.485], [10.309, 0.177, 9.741], [8.293, 0.425, 12.482], [4.501, 3.316, 11.341], [8.938, 0.007, 8.949], [7.148, 0.742, 11.408], [3.255, 7.274, 14.248], [6.719, 10.214, 5.89], [3.318, 1.574, 5.631], [5.481, 2.404, 7.415], [10.158, 1.366, 14.179], [9.875, 0.639, 12.754], [8.514, 4.124, 6.016], [2.231, 0.505, 10.063], [6.064, 8.851, 5.265], [6.078, 3.556, 11.11], [5.604, 7.746, 12.243], [1.253, 4.799, 7.726], [1.797, 7.941, 14.511], [6.295, 2.413, 22.024], [8.75, 9.338, 19.693], [7.76, 2.411, 23.416], [8.845, 10.011, 15.244], [10.142, 4.138, 20.017], [1.042, 5.914, 22.027], [1.042, 9.418, 22.023], [1.045, 2.417, 22.033], [9.018, 9.427, 21.826], [3.806, 7.667, 23.782], [4.898, 9.567, 18.16], [4.848, 2.265, 18.179], [5.185, 6.049, 18.416], [6.612, 4.159, 23.846], [3.769, 9.428, 21.827], [0.876, 0.685, 18.509], [7.293, 2.595, 18.303], [3.804, 4.165, 23.793], [5.182, 7.662, 22.317], [7.764, 5.91, 23.415], [7.595, 4.247, 20.068], [1.367, 7.666, 23.835], [9.02, 2.414, 21.834], [5.176, 0.664, 22.316], [6.042, 4.111, 18.474], [0.561, 0.719, 16.482], [4.576, 7.761, 20.142], [10.426, 0.667, 22.318], [4.927, 0.699, 20.193], [8.762, 5.806, 19.582], [3.634, 9.661, 19.744], [6.617, 7.662, 23.842], [3.734, 5.772, 19.776], [6.285, 0.782, 18.221], [7.765, 9.415, 23.412], [3.474, 2.492, 19.7], [10.147, 0.515, 20.128], [8.935, 6.702, 15.534], [2.514, 5.914, 23.412], [6.292, 9.413, 22.027], [2.513, 2.415, 23.421], [9.052, 4.166, 23.79], [1.997, 9.288, 18.46], [1.36, 0.664, 23.845], [3.378, 4.486, 14.137], [3.459, 4.301, 18.151], [4.96, 4.081, 20.231], [7.57, 7.562, 19.766], [9.051, 0.663, 23.791], [10.19, 7.673, 20.025], [2.397, 0.736, 19.98], [7.2, 5.535, 15.829], [6.609, 0.664, 23.841], [2.038, 9.526, 14.526], [3.802, 0.667, 23.789], [1.364, 4.168, 23.847], [10.429, 7.666, 22.314], [8.676, 2.436, 19.724], [0.821, 7.703, 18.059], [10.428, 4.163, 22.321], [9.85, 9.122, 17.884], [9.019, 5.916, 21.83], [9.056, 7.668, 23.783], [3.772, 5.911, 21.83], [2.513, 9.418, 23.411], [3.769, 2.419, 21.835], [5.176, 4.16, 22.321], [10.229, 5.848, 17.93], [6.293, 5.91, 22.03], [4.462, 6.11, 13.293], [1.119, 7.389, 15.945], [7.628, 0.614, 19.819], [1.534, 4.372, 16.488], [8.058, 6.638, 9.975], [8.743, 7.601, 12.721], [2.376, 4.205, 20.308], [2.091, 6.448, 18.911], [7.308, 6.679, 11.796], [8.8, 3.963, 15.683], [1.238, 4.415, 18.621], [7.439, 9.392, 18.021], [5.576, 4.3, 16.324], [3.589, 3.719, 16.222], [1.779, 0.939, 14.936], [8.439, 8.581, 16.332], [9.687, 1.974, 18.01], [6.019, 7.851, 18.39], [9.027, 1.531, 16.031], [7.596, 5.457, 17.869], [1.764, 2.458, 18.444], [2.121, 2.292, 13.528], [7.185, 1.031, 16.42], [10.396, 5.226, 15.616], [2.025, 4.17, 11.747], [6.273, 6.017, 14.096], [6.622, 7.5, 16.44]]}, "structure_after_r2SCAN": {"cell_angstrom": [10.5, 10.5, 29.0], "elements": "O O O O Si O Si O O O O O Si O O Si Si Si O Si Si O O O Si O Si O O Si O O O Si O O O O O Si Si O O Si O O O O O Si Si O O O O O O Si Si O Si O O O Si Si O O Si O O Si O Hf Hf O O O O O O O O O O O O Hf O O Hf Hf O O O Hf Hf O O Hf O Hf Hf O Hf Hf Hf Hf O O Hf O Hf O O O O O O O O O O Hf O O O O Hf Hf Hf Hf O O O O Hf O Hf O O Hf O O O O O O O Sn O Zr O O Sn Zr Zr O Zr Zr O O O O Zr O O O", "tags": "010011110010000101000110111100010010000011101100100010111111000110101101212112222211122112221222111211121121112222121111211121222112122222212111111111111111111111111111", "positions_angstrom": [[7.958, 3.794, 7.513], [6.147, 8.524, 9.885], [5.118, 6.359, 5.213], [9.864, 5.05, 5.962], [2.96, 9.63, 9.512], [0.845, 2.772, 9.604], [3.419, 4.209, 10.785], [5.892, 10.218, 11.761], [9.252, 0.925, 7.664], [0.346, 1.408, 5.531], [3.558, 1.434, 15.716], [6.62, 9.999, 7.527], [1.799, 3.466, 8.475], [5.679, 4.941, 7.302], [5.818, 0.955, 5.354], [10.398, 8.011, 12.198], [1.825, 1.175, 6.209], [5.238, 8.825, 11.204], [1.164, 7.209, 6.42], [4.845, 2.131, 5.905], [5.746, 4.946, 5.669], [6.513, 3.536, 9.544], [6.892, 2.177, 11.763], [1.703, 10.051, 6.214], [0.835, 1.293, 10.275], [3.632, 8.836, 10.837], [2.132, 3.565, 13.231], [6.463, 4.805, 11.768], [5.318, 7.782, 7.543], [0.31, 5.913, 6.994], [3.46, 8.271, 5.868], [0.189, 1.574, 11.728], [8.858, 8.914, 8.693], [5.643, 9.071, 8.476], [1.008, 7.275, 13.136], [2.117, 8.838, 8.293], [7.311, 4.863, 5.204], [4.976, 3.59, 5.153], [1.847, 2.175, 7.497], [2.095, 8.552, 6.695], [9.321, 7.453, 9.348], [10.684, 9.593, 12.456], [7.744, 0.484, 9.932], [9.296, 1.217, 6.035], [0.889, 4.386, 13.825], [3.153, 3.986, 9.2], [4.357, 10.012, 8.794], [9.771, 6.56, 8.019], [3.916, 5.646, 11.314], [6.4, 3.652, 7.986], [5.002, 7.804, 5.943], [8.697, 2.614, 5.459], [10.442, 7.7, 10.568], [8.28, 0.032, 5.485], [10.355, 0.161, 9.709], [8.396, 0.29, 12.52], [4.554, 3.125, 11.228], [8.962, -0.001, 8.953], [7.224, 0.63, 11.468], [3.429, 6.861, 14.142], [6.719, 10.214, 5.89], [3.318, 1.574, 5.631], [5.481, 2.404, 7.415], [10.302, 1.205, 14.195], [9.987, 0.528, 12.747], [8.514, 4.124, 6.016], [2.258, 0.473, 10.101], [6.064, 8.851, 5.265], [6.13, 3.398, 11.074], [5.664, 7.577, 12.18], [1.253, 4.799, 7.726], [2.0, 7.582, 14.421], [6.496, 1.779, 21.881], [8.978, 8.718, 19.612], [7.96, 1.776, 23.273], [9.453, 9.52, 15.101], [10.342, 3.534, 19.879], [1.243, 5.279, 21.884], [1.243, 8.783, 21.88], [1.246, 1.782, 21.89], [9.218, 8.792, 21.683], [4.007, 7.033, 23.64], [5.1, 8.94, 18.031], [5.121, 1.655, 18.076], [5.378, 5.395, 18.293], [6.813, 3.524, 23.703], [3.97, 8.793, 21.684], [1.119, 0.068, 18.417], [7.577, 1.95, 17.925], [4.005, 3.531, 23.65], [5.383, 7.027, 22.174], [7.965, 5.276, 23.272], [7.775, 3.592, 19.822], [1.568, 7.032, 23.692], [9.221, 1.78, 21.691], [5.377, 0.029, 22.173], [6.262, 3.48, 18.27], [0.876, 0.236, 16.376], [4.761, 7.128, 20.003], [10.627, 0.032, 22.175], [5.163, 0.044, 20.047], [8.962, 5.209, 19.434], [3.842, 9.024, 19.597], [6.818, 7.027, 23.699], [3.907, 5.147, 19.62], [6.497, 0.129, 18.175], [7.965, 8.78, 23.269], [3.695, 1.886, 19.554], [10.37, -0.113, 20.01], [9.108, 6.453, 15.586], [2.715, 5.279, 23.269], [6.492, 8.778, 21.884], [2.714, 1.78, 23.278], [9.253, 3.531, 23.647], [2.187, 8.666, 18.363], [1.561, 0.029, 23.702], [3.591, 4.138, 13.976], [3.661, 3.696, 17.97], [5.174, 3.46, 20.062], [7.788, 6.899, 19.749], [9.252, 0.028, 23.648], [10.397, 7.07, 19.858], [2.631, 0.12, 19.855], [7.402, 5.202, 15.714], [6.81, 0.029, 23.698], [2.349, 9.145, 14.501], [4.003, 0.032, 23.646], [1.564, 3.533, 23.704], [10.63, 7.032, 22.171], [8.878, 1.855, 19.549], [0.973, 7.137, 17.924], [10.629, 3.528, 22.178], [10.03, 8.648, 17.761], [9.22, 5.282, 21.687], [9.257, 7.033, 23.64], [3.972, 5.277, 21.687], [2.714, 8.784, 23.268], [3.97, 1.784, 21.692], [5.377, 3.525, 22.178], [10.422, 5.257, 17.791], [6.494, 5.275, 21.888], [4.683, 5.811, 13.149], [1.336, 6.928, 15.814], [7.849, 0.083, 19.715], [1.708, 3.85, 16.324], [8.123, 6.642, 10.107], [8.921, 7.567, 12.746], [2.578, 3.588, 20.135], [2.28, 5.843, 18.71], [7.463, 6.522, 11.983], [8.929, 3.803, 15.474], [1.436, 3.786, 18.443], [7.599, 8.733, 18.132], [5.766, 3.873, 16.097], [3.768, 3.353, 15.996], [2.046, 0.564, 14.816], [8.459, 8.347, 16.226], [9.991, 1.418, 17.926], [6.23, 7.184, 18.338], [9.332, 0.857, 15.996], [7.763, 4.998, 17.746], [2.023, 1.839, 18.297], [2.222, 1.996, 13.44], [7.558, -0.079, 16.36], [10.56, 4.926, 15.526], [2.116, 3.874, 11.649], [6.657, 5.911, 13.89], [6.7, 7.088, 16.348]]}, "run_times": ["melt and quench of 2 cells with the learned potential PET-MAD, 64 runs (168 atoms): 4,384 to 7,392 s each on 4 vCPUs (AMD EPYC).", "r²SCAN relaxation, 128 runs (168 atoms): 112 to 1,447 s each on 16 vCPUs (AMD EPYC, Intel Xeon).", "HSE06 single point, 4 runs (168 atoms): 461 to 690 s each on 16 vCPUs (AMD EPYC, Intel Xeon)."]}